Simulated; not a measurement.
{"formula": "GeS2", "space_group": "I4_1/acd", "property": "infrared spectrum", "method": {"name": "r²SCAN+rVV10, from the harmonic vibrations at Γ and the Born charges, with the response to a field in r²SCAN", "program": "dft", "known_error": "In our tests of r²SCAN on 200 measured infrared and Raman lines of 41 crystals, half of the frequencies were within 1.6% and nine in ten within 7%, soft ones worst, but no intensity was compared with a measurement."}, "notes": ["By symmetry, the optical modes are 8A1g + 8B1g + 9B2g + 19Eg, seen in Raman spectra alone; 8A2u + 18Eu, seen in infrared spectra alone; and 8A1u + 9A2g + 8B1u + 9B2u, seen in neither.", "Only a few kinds of bond are examined in naming a mode's motion, so it may also stretch others.", "The lines are at their harmonic, transverse frequencies. Stability away from Γ wasn't calculated. Intensities are areas, averaged over directions and for a mole of the formula as it's written. A relative one has the largest as 100, and is null where symmetry forbids the line. Brackets give the direction of the field that is absorbed. Only the main shares of the kinetic energy are given.", "The remaining notes are on the crystal's structure and ground state.", "The gap in r²SCAN+rVV10 is typically 20 to 30% too narrow, by our tests."], "caution": "Some of these results are doubtful; see the notes after them.", "structure": {"origin_choice": 2, "cell": {"a": 11.046, "c": 18.837}, "sites": [["Ge", "32g", 0.0943, 0.1247, 0.3109], ["S", "16d", 0, 0.25, 0.0137], ["S", "16e", 0.2125, 0, 0.25], ["S", "32g", 0.0307, 0.0136, 0.8759]], "relaxed_in": "r²SCAN+rVV10", "starting_structure": "a calculated one from the Materials Project"}, "values": {"infrared_active_lines": 26, "strongest_line_cm-1": 374, "its_intensity_km_per_mol": 229, "total_intensity_km_per_mol": 699, "highest_polar_longitudinal_frequency_cm-1": 433, "lines": [{"frequency_cm-1": 37, "symmetry": "Eg", "relative_intensity": null, "raman_active": true, "kinetic_energy": "S 53%, Ge 47%"}, {"frequency_cm-1": 43, "symmetry": "B2g", "relative_intensity": null, "raman_active": true, "kinetic_energy": "Ge 59%, S 41%"}, {"frequency_cm-1": 56, "symmetry": "Eg", "relative_intensity": null, "raman_active": true, "kinetic_energy": "S 58%, Ge 42%"}, {"frequency_cm-1": 60, "symmetry": "Eu (⊥ c)", "relative_intensity": 0, "raman_active": false, "kinetic_energy": "S 58%, Ge 42%"}, {"frequency_cm-1": 73, "symmetry": "Eg", "relative_intensity": null, "raman_active": true, "kinetic_energy": "S 65%, Ge 35%"}, {"frequency_cm-1": 74, "symmetry": "Eu (⊥ c)", "relative_intensity": 0, "raman_active": false, "kinetic_energy": "S 53%, Ge 47%"}, {"frequency_cm-1": 76, "symmetry": "A1u", "relative_intensity": null, "raman_active": false, "kinetic_energy": "Ge 51%, S 49%"}, {"frequency_cm-1": 76, "symmetry": "B2u", "relative_intensity": null, "raman_active": false, "kinetic_energy": "S 58%, Ge 42%"}, {"frequency_cm-1": 80, "symmetry": "A2g", "relative_intensity": null, "raman_active": false, "kinetic_energy": "S 53%, Ge 47%"}, {"frequency_cm-1": 81, "symmetry": "Eg", "relative_intensity": null, "raman_active": true, "kinetic_energy": "S 51%, Ge 49%"}, {"frequency_cm-1": 81, "symmetry": "A1g", "relative_intensity": null, "raman_active": true, "kinetic_energy": "S 61%, Ge 39%"}, {"frequency_cm-1": 85, "symmetry": "Eu (⊥ c)", "relative_intensity": 0, "raman_active": false, "kinetic_energy": "S 61%, Ge 39%"}, {"frequency_cm-1": 85, "symmetry": "B1g", "relative_intensity": null, "raman_active": true, "kinetic_energy": "Ge 52%, S 48%"}, {"frequency_cm-1": 89, "symmetry": "B1u", "relative_intensity": null, "raman_active": false, "kinetic_energy": "S 57%, Ge 43%"}, {"frequency_cm-1": 99, "symmetry": "Eg", "relative_intensity": null, "raman_active": true, "kinetic_energy": "S 88%"}, {"frequency_cm-1": 103, "symmetry": "A2g", "relative_intensity": null, "raman_active": false, "kinetic_energy": "Ge 59%, S 41%"}, {"frequency_cm-1": 103, "symmetry": "A2u (∥ c)", "relative_intensity": 0, "raman_active": false, "kinetic_energy": "Ge 59%, S 41%"}, {"frequency_cm-1": 105, "symmetry": "Eu (⊥ c)", "relative_intensity": 0, "raman_active": false, "kinetic_energy": "S 95%"}, {"frequency_cm-1": 107, "symmetry": "A1g", "relative_intensity": null, "raman_active": true, "kinetic_energy": "Ge 57%, S 43%"}, {"frequency_cm-1": 107, "symmetry": "B1u", "relative_intensity": null, "raman_active": false, "kinetic_energy": "Ge 52%, S 48%"}, {"frequency_cm-1": 108, "symmetry": "B2g", "relative_intensity": null, "raman_active": true, "kinetic_energy": "S 52%, Ge 48%"}, {"frequency_cm-1": 110, "symmetry": "A2g", "relative_intensity": null, "raman_active": false, "kinetic_energy": "S 90%"}, {"frequency_cm-1": 111, "symmetry": "B1g", "relative_intensity": null, "raman_active": true, "kinetic_energy": "Ge 56%, S 44%"}, {"frequency_cm-1": 111, "symmetry": "B2g", "relative_intensity": null, "raman_active": true, "kinetic_energy": "S 81%, Ge 19%"}, {"frequency_cm-1": 115, "symmetry": "Eu (⊥ c)", "relative_intensity": 0, "raman_active": false, "kinetic_energy": "S 61%, Ge 39%"}, {"frequency_cm-1": 115, "symmetry": "B2u", "relative_intensity": null, "raman_active": false, "kinetic_energy": "Ge 61%, S 39%"}, {"frequency_cm-1": 118, "symmetry": "Eg", "relative_intensity": null, "raman_active": true, "kinetic_energy": "S 61%, Ge 39%"}, {"frequency_cm-1": 118, "symmetry": "B1u", "relative_intensity": null, "raman_active": false, "kinetic_energy": "S 68%, Ge 32%"}, {"frequency_cm-1": 118, "symmetry": "A1u", "relative_intensity": null, "raman_active": false, "kinetic_energy": "Ge 57%, S 43%"}, {"frequency_cm-1": 120, "symmetry": "B2u", "relative_intensity": null, "raman_active": false, "kinetic_energy": "S 87%"}, {"frequency_cm-1": 125, "symmetry": "A1g", "relative_intensity": null, "raman_active": true, "kinetic_energy": "S 71%, Ge 29%"}, {"frequency_cm-1": 127, "symmetry": "A2u (∥ c)", "relative_intensity": 0, "raman_active": false, "kinetic_energy": "S 92%"}, {"frequency_cm-1": 128, "symmetry": "Eg", "relative_intensity": null, "raman_active": true, "kinetic_energy": "S 64%, Ge 36%"}, {"frequency_cm-1": 129, "symmetry": "B2u", "relative_intensity": null, "raman_active": false, "kinetic_energy": "S 79%, Ge 21%"}, {"frequency_cm-1": 130, "symmetry": "Eu (⊥ c)", "relative_intensity": 0, "raman_active": false, "kinetic_energy": "S 72%, Ge 28%"}, {"frequency_cm-1": 134, "symmetry": "A2g", "relative_intensity": null, "raman_active": false, "kinetic_energy": "S 81%, Ge 19%"}, {"frequency_cm-1": 136, "symmetry": "A2u (∥ c)", "relative_intensity": 5, "raman_active": false, "kinetic_energy": "Ge 55%, S 45%"}, {"frequency_cm-1": 140, "symmetry": "Eu (⊥ c)", "relative_intensity": 6, "raman_active": false, "kinetic_energy": "Ge 52%, S 48%"}, {"frequency_cm-1": 141, "symmetry": "Eg", "relative_intensity": null, "raman_active": true, "kinetic_energy": "S 52%, Ge 48%"}, {"frequency_cm-1": 144, "symmetry": "B2g", "relative_intensity": null, "raman_active": true, "kinetic_energy": "Ge 52%, S 48%"}, {"frequency_cm-1": 160, "symmetry": "Eu (⊥ c)", "relative_intensity": 1, "raman_active": false, "kinetic_energy": "S 53%, Ge 47%"}, {"frequency_cm-1": 161, "symmetry": "Eg", "relative_intensity": null, "raman_active": true, "kinetic_energy": "S 56%, Ge 44%"}, {"frequency_cm-1": 165, "symmetry": "B1g", "relative_intensity": null, "raman_active": true, "kinetic_energy": "Ge 52%, S 48%"}, {"frequency_cm-1": 170, "symmetry": "A1u", "relative_intensity": null, "raman_active": false, "kinetic_energy": "Ge 57%, S 43%"}, {"frequency_cm-1": 183, "symmetry": "B1g", "relative_intensity": null, "raman_active": true, "kinetic_energy": "S 72%, Ge 28%"}, {"frequency_cm-1": 183, "symmetry": "Eu (⊥ c)", "relative_intensity": 0, "raman_active": false, "kinetic_energy": "S 73%, Ge 27%"}, {"frequency_cm-1": 188, "symmetry": "Eg", "relative_intensity": null, "raman_active": true, "kinetic_energy": "S 72%, Ge 28%"}, {"frequency_cm-1": 188, "symmetry": "A1u", "relative_intensity": null, "raman_active": false, "kinetic_energy": "S 78%, Ge 22%"}, {"frequency_cm-1": 189, "symmetry": "B2u", "relative_intensity": null, "raman_active": false, "kinetic_energy": "Ge 75%, S 25%"}, {"frequency_cm-1": 190, "symmetry": "A2g", "relative_intensity": null, "raman_active": false, "kinetic_energy": "Ge 74%, S 26%"}, {"frequency_cm-1": 191, "symmetry": "B2g", "relative_intensity": null, "raman_active": true, "kinetic_energy": "S 79%, Ge 21%"}, {"frequency_cm-1": 194, "symmetry": "A2u (∥ c)", "relative_intensity": 2, "raman_active": false, "kinetic_energy": "S 77%, Ge 23%"}, {"frequency_cm-1": 195, "symmetry": "Eg", "relative_intensity": null, "raman_active": true, "kinetic_energy": "S 62%, Ge 38%"}, {"frequency_cm-1": 200, "symmetry": "Eu (⊥ c)", "relative_intensity": 4, "raman_active": false, "kinetic_energy": "S 63%, Ge 37%"}, {"frequency_cm-1": 211, "symmetry": "A1g", "relative_intensity": null, "raman_active": true, "kinetic_energy": "Ge 65%, S 35%"}, {"frequency_cm-1": 212, "symmetry": "B1u", "relative_intensity": null, "raman_active": false, "kinetic_energy": "Ge 63%, S 37%"}, {"frequency_cm-1": 340, "symmetry": "B1g", "relative_intensity": null, "raman_active": true, "kinetic_energy": "S 93%", "motion": "stretches Ge–S"}, {"frequency_cm-1": 342, "symmetry": "A1u", "relative_intensity": null, "raman_active": false, "kinetic_energy": "S 94%", "motion": "stretches Ge–S"}, {"frequency_cm-1": 344, "symmetry": "Eu (⊥ c)", "relative_intensity": 0, "raman_active": false, "kinetic_energy": "S 93%", "motion": "stretches Ge–S"}, {"frequency_cm-1": 344, "symmetry": "Eg", "relative_intensity": null, "raman_active": true, "kinetic_energy": "S 95%", "motion": "stretches Ge–S"}, {"frequency_cm-1": 350, "symmetry": "B2u", "relative_intensity": null, "raman_active": false, "kinetic_energy": "S 99%"}, {"frequency_cm-1": 352, "symmetry": "A2g", "relative_intensity": null, "raman_active": false, "kinetic_energy": "S 99%"}, {"frequency_cm-1": 355, "symmetry": "B1u", "relative_intensity": null, "raman_active": false, "kinetic_energy": "S 100%"}, {"frequency_cm-1": 358, "symmetry": "B2g", "relative_intensity": null, "raman_active": true, "kinetic_energy": "S 94%", "motion": "stretches Ge–S"}, {"frequency_cm-1": 358, "symmetry": "Eg", "relative_intensity": null, "raman_active": true, "kinetic_energy": "S 89%", "motion": "stretches Ge–S"}, {"frequency_cm-1": 359, "symmetry": "A2u (∥ c)", "relative_intensity": 0, "raman_active": false, "kinetic_energy": "S 95%", "motion": "stretches Ge–S"}, {"frequency_cm-1": 360, "symmetry": "A1g", "relative_intensity": null, "raman_active": true, "kinetic_energy": "S 99%", "motion": "stretches Ge–S"}, {"frequency_cm-1": 360, "symmetry": "Eu (⊥ c)", "relative_intensity": 12, "raman_active": false, "kinetic_energy": "S 91%", "motion": "stretches Ge–S"}, {"frequency_cm-1": 364, "symmetry": "Eg", "relative_intensity": null, "raman_active": true, "kinetic_energy": "S 78%, Ge 22%", "motion": "stretches Ge–S"}, {"frequency_cm-1": 365, "symmetry": "Eu (⊥ c)", "relative_intensity": 0, "raman_active": false, "kinetic_energy": "S 75%, Ge 25%", "motion": "stretches Ge–S"}, {"frequency_cm-1": 368, "symmetry": "Eg", "relative_intensity": null, "raman_active": true, "kinetic_energy": "S 71%, Ge 29%", "motion": "stretches Ge–S"}, {"frequency_cm-1": 370, "symmetry": "A2g", "relative_intensity": null, "raman_active": false, "kinetic_energy": "S 74%, Ge 26%", "motion": "stretches Ge–S"}, {"frequency_cm-1": 371, "symmetry": "B2u", "relative_intensity": null, "raman_active": false, "kinetic_energy": "S 75%, Ge 25%", "motion": "stretches Ge–S"}, {"frequency_cm-1": 371, "symmetry": "B1u", "relative_intensity": null, "raman_active": false, "kinetic_energy": "S 70%, Ge 30%", "motion": "stretches Ge–S"}, {"frequency_cm-1": 373, "symmetry": "Eu (⊥ c)", "relative_intensity": 0, "raman_active": false, "kinetic_energy": "S 75%, Ge 25%", "motion": "stretches Ge–S"}, {"frequency_cm-1": 374, "symmetry": "A1g", "relative_intensity": null, "raman_active": true, "kinetic_energy": "S 70%, Ge 30%", "motion": "stretches Ge–S"}, {"frequency_cm-1": 374, "symmetry": "B2g", "relative_intensity": null, "raman_active": true, "kinetic_energy": "S 69%, Ge 31%", "motion": "stretches Ge–S"}, {"frequency_cm-1": 374, "symmetry": "A2u (∥ c)", "relative_intensity": 100, "raman_active": false, "kinetic_energy": "S 69%, Ge 31%", "motion": "stretches Ge–S"}, {"frequency_cm-1": 375, "symmetry": "Eg", "relative_intensity": null, "raman_active": true, "kinetic_energy": "S 75%, Ge 25%", "motion": "stretches Ge–S"}, {"frequency_cm-1": 376, "symmetry": "Eu (⊥ c)", "relative_intensity": 96, "raman_active": false, "kinetic_energy": "S 71%, Ge 29%", "motion": "stretches Ge–S"}, {"frequency_cm-1": 378, "symmetry": "B1g", "relative_intensity": null, "raman_active": true, "kinetic_energy": "S 67%, Ge 33%", "motion": "stretches Ge–S"}, {"frequency_cm-1": 378, "symmetry": "A1u", "relative_intensity": null, "raman_active": false, "kinetic_energy": "S 65%, Ge 35%", "motion": "stretches Ge–S"}, {"frequency_cm-1": 380, "symmetry": "A1g", "relative_intensity": null, "raman_active": true, "kinetic_energy": "S 61%, Ge 39%", "motion": "stretches Ge–S"}, {"frequency_cm-1": 385, "symmetry": "B1u", "relative_intensity": null, "raman_active": false, "kinetic_energy": "S 58%, Ge 42%", "motion": "stretches Ge–S"}, {"frequency_cm-1": 390, "symmetry": "Eu (⊥ c)", "relative_intensity": 47, "raman_active": false, "kinetic_energy": "S 71%, Ge 29%", "motion": "stretches Ge–S"}, {"frequency_cm-1": 390, "symmetry": "Eg", "relative_intensity": null, "raman_active": true, "kinetic_energy": "S 70%, Ge 30%", "motion": "stretches Ge–S"}, {"frequency_cm-1": 398, "symmetry": "A2g", "relative_intensity": null, "raman_active": false, "kinetic_energy": "S 61%, Ge 39%", "motion": "stretches Ge–S"}, {"frequency_cm-1": 399, "symmetry": "A2u (∥ c)", "relative_intensity": 4, "raman_active": false, "kinetic_energy": "S 60%, Ge 40%", "motion": "stretches Ge–S"}, {"frequency_cm-1": 404, "symmetry": "B2g", "relative_intensity": null, "raman_active": true, "kinetic_energy": "S 61%, Ge 39%", "motion": "stretches Ge–S"}, {"frequency_cm-1": 406, "symmetry": "B2u", "relative_intensity": null, "raman_active": false, "kinetic_energy": "S 61%, Ge 39%", "motion": "stretches Ge–S"}, {"frequency_cm-1": 409, "symmetry": "B1u", "relative_intensity": null, "raman_active": false, "kinetic_energy": "S 62%, Ge 38%", "motion": "stretches Ge–S"}, {"frequency_cm-1": 411, "symmetry": "Eg", "relative_intensity": null, "raman_active": true, "kinetic_energy": "S 72%, Ge 28%", "motion": "stretches Ge–S"}, {"frequency_cm-1": 411, "symmetry": "A1u", "relative_intensity": null, "raman_active": false, "kinetic_energy": "S 68%, Ge 32%", "motion": "stretches Ge–S"}, {"frequency_cm-1": 412, "symmetry": "A1g", "relative_intensity": null, "raman_active": true, "kinetic_energy": "S 60%, Ge 40%", "motion": "stretches Ge–S"}, {"frequency_cm-1": 416, "symmetry": "Eu (⊥ c)", "relative_intensity": 12, "raman_active": false, "kinetic_energy": "S 69%, Ge 31%", "motion": "stretches Ge–S"}, {"frequency_cm-1": 417, "symmetry": "B1g", "relative_intensity": null, "raman_active": true, "kinetic_energy": "S 68%, Ge 32%", "motion": "stretches Ge–S"}, {"frequency_cm-1": 423, "symmetry": "B2u", "relative_intensity": null, "raman_active": false, "kinetic_energy": "S 76%, Ge 24%", "motion": "stretches Ge–S"}, {"frequency_cm-1": 424, "symmetry": "Eu (⊥ c)", "relative_intensity": 14, "raman_active": false, "kinetic_energy": "S 70%, Ge 30%", "motion": "stretches Ge–S"}, {"frequency_cm-1": 425, "symmetry": "A2u (∥ c)", "relative_intensity": 0, "raman_active": false, "kinetic_energy": "S 74%, Ge 26%", "motion": "stretches Ge–S"}, {"frequency_cm-1": 425, "symmetry": "A2g", "relative_intensity": null, "raman_active": false, "kinetic_energy": "S 75%, Ge 25%", "motion": "stretches Ge–S"}, {"frequency_cm-1": 428, "symmetry": "A1u", "relative_intensity": null, "raman_active": false, "kinetic_energy": "S 62%, Ge 38%", "motion": "stretches Ge–S"}, {"frequency_cm-1": 429, "symmetry": "B2g", "relative_intensity": null, "raman_active": true, "kinetic_energy": "S 74%, Ge 26%", "motion": "stretches Ge–S"}, {"frequency_cm-1": 431, "symmetry": "B1g", "relative_intensity": null, "raman_active": true, "kinetic_energy": "S 60%, Ge 40%", "motion": "stretches Ge–S"}, {"frequency_cm-1": 434, "symmetry": "Eg", "relative_intensity": null, "raman_active": true, "kinetic_energy": "S 69%, Ge 31%", "motion": "stretches Ge–S"}]}, "ground_state": {"method": "r²SCAN+rVV10", "program": "dft", "energy_above_hull_meV_per_atom": 0, "magnetic_order": "none"}, "notes_on_the_results": {"notes": ["The second strongest line, at 376 cm⁻¹, is 96% as strong as the strongest, so a small error could make them change places.", "The Born charges, as means over directions and each element's atoms, are 2.62 for Ge and −1.31 for S. A line's dipole needn't follow from the mean Born charges, since their principal values run from −2.68 to −0.59 for S."]}, "run_times": {"this_property": ["r²SCAN+rVV10 finite-difference Γ-point phonons with their ground state (48 atoms, 16 k-points): 5.2 min on 16 vCPUs (AMD EPYC).", "r²SCAN DFPT permittivity and Born charges with their ground state (48 atoms, 16 k-points, further k-points of its own for the field's response): 49 s on 16 vCPUs (AMD EPYC).", "Together these used 97 vCPU-minutes."]}}